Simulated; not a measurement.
{"formula": "K2Cu2US4", "space_group": "C2/m", "property": "magnetic ground state among collinear orders", "method": {"name": "r²SCAN", "program": "dft", "known_error": "On compounds of Ce, Yb and the actinides in our tests, it told rightly whether a magnet has a net moment or is an antiferromagnet in 29 of 41, and gave moments to 30 of 43 that have no magnetic order. Its competing phases and elements may have used any of our builds. Put on one zero, their energies agreed within 0.13 meV per atom in nine of ten, but about one magnetic run in fifty ended in another state."}, "notes": ["The moments are spins alone, and a site's is that within a sphere whose radius is about 0.4 of its atom's shortest bond.", "A label such as S1 counts that element's sites, in the structure's order.", "The values with spin–orbit coupling rest on a further run, with no atom moved and the spins started along c. All the others leave it out. A small change in an actinide's spin doesn't show that the coupling matters little.", "A partly filled 5f shell has several states in r²SCAN, and a calculation can end in one that is up to 0.1 eV per atom above the lowest, with another gap and another ranking of the magnetic orders.", "The moments on uranium are the spins alone, without the orbital moment, which opposes the spin and is usually as large or larger. The real moments on uranium, and their order, may be quite different, or they may vanish.", "r²SCAN puts the filled 5f levels of uranium too high and the empty ones too low, so the real gap may be much wider than r²SCAN's."], "caution": "Some of these results are doubtful; see the notes after them.", "structure": {"cell": {"a": 14.323, "b": 3.96, "c": 7.561, "beta": 110.1}, "sites": [["K", "4i", 0.1355, 0, 0.5631], ["Cu", "4i", 0.3184, 0, 0.0144], ["U", "2a", 0, 0, 0], ["S", "4i", 0.1999, 0, 0.172], ["S", "4i", 0.478, 0, 0.2336]], "relaxed_in": "r²SCAN", "starting_structure": "a calculated one, made by putting other elements into a structure from the Materials Project or the Crystallography Open Database and relaxing it with the learned potential PET-OMat"}, "values": {"magnetic_order": "antiferromagnetic", "kind_of_order_is_decided_in_this_method": false, "net_moment_μB_per_formula_unit": 0.0, "site_moments_μB": {"U": [1.94, -1.94], "S1": [0.03, -0.03]}, "with_spin_orbit": {"sizes_of_spin_moments_μB": {"U": 1.81}}, "without_it_on_the_same_k_points": {"sizes_of_spin_moments_μB": {"U": 1.94}}, "list_of_orders": [{"order": "the ground state's order (spins opposed in none of the U–U pairs at 3.96 Å, all at 7.43 Å and all at 7.56 Å)", "energy_meV_per_magnetic_atom": -0.7}, {"order": "spins opposed in none of the U–U pairs at 3.96 Å, all at 7.43 Å and half at 7.56 Å", "energy_meV_per_magnetic_atom": -0.7}, {"order": "spins opposed in none of the U–U pairs at 3.96 Å, all at 7.43 Å and none at 7.56 Å", "energy_meV_per_magnetic_atom": -0.7}, {"order": "spins opposed in none of the U–U pairs at 3.96 Å, half at 7.43 Å and all at 7.56 Å", "energy_meV_per_magnetic_atom": -0.4}, {"order": "parallel spins", "energy_meV_per_magnetic_atom": 0}, {"order": "spins opposed in all of the U–U pairs at 3.96 Å, half at 7.43 Å and none at 7.56 Å", "energy_meV_per_magnetic_atom": 17.9}]}, "ground_state": {"method": "r²SCAN", "program": "dft", "energy_above_hull_meV_per_atom": 0}, "notes_on_the_results": {"notes": ["By their coarse meshes of k-points, the list's energies can be several meV off.", "The magnetic order is undecided, since the lowest states are too close to rank with confidence. One of them has a net moment of 2.0 μB per formula unit, and the values are for another. Spins are parallel out to 3.96 Å, and opposed in all of the U–U pairs at 7.43 Å and in all at 7.56 Å.", "This is the lowest state found from 11 collinear starts. The list's distances and energies, per U, are from rougher runs with fewer k-points, on the structure relaxed from parallel spins. With the full k-points, and relaxed only where that promised a gain, this state lies 0.7 meV per U below parallel spins. Relaxing this order promised next to no gain, so its structure is the one to which the parallel start relaxed. The gap depends on the order: in r²SCAN and on the same k-points, another state, with a net moment of 2.0 μB per formula unit, has a gap that is 0.14 eV narrower. The list leaves out further states, from −0.4 up."]}}